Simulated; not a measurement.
{"film": "amorphous InGaZnO₄", "defect": "one added H", "series": "Added H atoms in amorphous InGaZnO₄, from site to site", "method": "Plane-wave PAW DFT in our DFT code, at the one k-point (¼, ¼, ¼) and at the film's own fixed lattice. r²SCAN found the structures, with the middle of a smooth cutoff at 330 eV in the searches and then at 540 eV. HSE06, DD-PBE0 and HISS are single points at those structures, at 510 eV. DD-PBE0 has 1/ε∞ = 0.276 of exact exchange, by the film's calculated ε∞, and HISS is a double range-separated hybrid. An even number of electrons was relaxed without spin, and then tested for a lower magnetic state in r²SCAN, but in the hybrids only at saddles with a narrow gap. \"HSE06, relaxed\" is no single point, but has each structure converged again in HSE06. At each charge DFT relaxed starting structures about the site, and for a full shell that stayed there a learned potential proposed more. The lowest form at the site was taken, which needn't be the lowest in the cell. Where hops were searched, it then settled, step by step, into any lower minimum that it reaches with its electrons kept, either over less than 0.2 eV or, if that minimum is no hop away, by a way no higher than its lowest hop. Values are for the settled form unless they say otherwise. H was searched throughout one sphere, of radius 3.5 Å about an O, so its forms lie at different places. At +1 it's a hydroxyl. At −1 it was searched as H⁻ on metal, and separately as a hydroxyl beside two electrons that metals trap within 4.2 Å of the H, and a level takes the lower of those in each method unless it says otherwise. That second search mostly began by drawing two metals together as the O between them made way. It had no learned potential, hops or settling, so how fast its form arises is unknown, and charge 0 wasn't started from it. A hop moves an O or H by over 1.5 Å to another site, or changes what an H is bonded to. It keeps any trapped electrons at every minimum and saddle on its way, and in r²SCAN has a barrier back of at least 0.15 eV. Its barrier is r²SCAN's highest saddle over the start, with no zero-point energy or correction for images. Where it has several, those within 0.1 eV of that one were tested too, and some lower ones, as where its prefactor is large. Its rate adds the waiting time over any of them that lengthens the wait by a quarter or more in some method. An untested one may still be the slowest. A rate is along that one way, and counts no time in any minimum but the start. A hop's end may fall further. A single hop may be undone, so these aren't the activation energies of diffusion. Climbing-image nudged elastic bands (NEBs) ran towards the likeliest neighbouring minima. A saddle was sought at each hump, and any that converged was relaxed down both sides, until saddles, or NEBs with no hump, joined the two ends, or a few rounds had run. The lowest hops found are given, with each sort of end in turn. Rates are from harmonic transition-state theory with quantum modes and no thermal expansion, times Skodje and Truhlar's tunnelling factor for a parabolic barrier. A prefactor is one saddle's rate divided by exp(−barrier/kT), so it includes the zero-point energy, which the barrier leaves out. Every method's rate has r²SCAN's prefactor, in which any other mode within 15 cm⁻¹ of zero counts as 15. The modes are the whole cell's, at the lower cutoff. Structures and charges are r²SCAN's. In, Ga and Zn count as bonded to O within 2.65, 2.35 and 2.5 Å, and to H within 2.45, 2.2 and 2.25. A bond to O is broken or made if it passes that by 0.15 Å on both sides. Coordinates are in Å from the O, the vacant site, the H or the middle of two H.", "film's_making": "The film is modelled by 8 cubic, periodic and stoichiometric cells of 168 atoms, with no surface and no hydrogen of their own. A learned potential cooled each from a melt, at 10 K/ps from 1,900 to 700 K, at no pressure. r²SCAN relaxed the cells to zero pressure, though a cube keeps a shear stress of about 1 GPa, and aged them: it put a vacancy (neutral, and +2) or a proton at each O, or a hydride beside each metal atom, relaxed, undid that and relaxed again, and kept any form that was over 0.04 eV lower with no O–O or metal–metal bond. A wider search can still find lower ones. A sputtered or ALD film isn't made so, and its structure may differ.", "known_errors": "At 34 sites r²SCAN's search was repeated with twice the effort and another seed. Of their 50 lowest barriers, 37 stayed within 0.05 eV. The rest moved by a median of 24%, and three several-fold, mostly as the defect began in another form. At the full cutoff and with opposite finite differences, 12 hops' r²SCAN prefactors moved by 0.08 of a decade (root mean square; 20%), but the harmonic approximation itself wasn't tested. Converged again in cells eight times as large, in r²SCAN at the lower cutoff, 61 barriers moved by 0.10 eV (root mean square; 12% of their mean), and most where the defect rearranges the film widely. Nine more had saddles whose filled level lay over r²SCAN's conduction edge or within 0.3 eV of it, and at least four of those ionised. Even with their electrons kept at the defect, the nine fell by 25% on average (17% in HSE06 at those structures), and two by over 75%. At the same structures, 31 r²SCAN barriers differed in VASP by 0.05 eV (root mean square; 6%). Against the RPA at the same structures, 36 barriers of defects with H were on average 12% lower in r²SCAN, and 7 to 8% in HSE06 and DD-PBE0, while HISS's scattered by 12%. For 24 of bare vacancies, the root mean square difference was 5% in HSE06 and DD-PBE0, 10% in r²SCAN and 14% in HISS. ", "lab_check": "We found no measurement of single hops in a film, or of H⁻'s, so only H⁺'s long-range diffusion was tested. For H⁺ in crystalline In₂O₃, HSE06's diffusivity at 450 °C was 6 times the measured one, within our bar of 30 times, but its activation energy was 44% (0.21 eV) too high, which misses our bar of 25%. In amorphous InGaZnO₄, HSE06's diffusivity (a geometric mean of eight cells) was off from four measured ones by a factor of 12 (from the logarithms' root mean square), within the bar of 30, being about 12 times too low at 100 °C and 19 times too high at 400. Its activation energy was 54% (0.44 eV) over the slope through those four, which misses the bar of 25%, and the other methods' were 46 to 68% over. The search was widened after the first comparison, in which HSE06 had a factor of 14 and 61%. The four are from one study, by way of a later paper's figure, of films rich in H whose ratio we took to be 1:1:1, and don't lie on one line: deuterium's slope up to 200 °C is 0.89 eV, and H's from 300 °C is 1.29. In crystalline ZnO, where we set no bar as measured slopes disagree, HSE06's diffusivity at 300 °C was about 85 times two measured ones, which traps may lower. Models of films' anneals and transistors' drift that were built on like calculations have missed their tests against measurements.", "cell": {"atoms": "In24 Ga24 Zn24 O96", "side_Å": 12.84, "film's_density_g/cm³": 5.84}, "site": "cell 5, site 152, an O that was chosen at random, apart from its cell's others", "charges": [{"charge": "+1", "start": {"hydrogen_is": "a hydroxyl", "hydrogen": [{"nearest_O_Å": 0.991, "next_O_Å": 1.7, "between_those_O_Å": 2.64, "nearest_O's_metals": "Ga at 1.87 Å (4 O), In at 2.21 Å (6 O)", "Bader_charge_e": 0.6}]}, "search": "29 relaxations at neighbouring places, 42 NEBs and 59 saddles", "hops": [{"hop": "the proton moves to another O", "found_by": "the search from cell 5, site 80, which reached this same start", "saddles_on_the_way": 3, "at_the_highest": "a rearrangement on the way", "H_moves_Å": [2.81], "film's_change": {"furthest_move": "Ga by 0.81 Å", "move_over_0.5_Å": "2 Ga and 4 O", "bonds_broken": "1 In–O, 2 Ga–O and 1 Zn–O", "bonds_made": "3 In–O and 2 Ga–O"}, "saddle": {"its_unstable_mode_moves_most": "O", "hydrogen": [{"nearest_O_Å": 0.972, "next_O_Å": 2.34, "between_those_O_Å": 2.84, "nearest_O's_metals": "Ga at 2.05 Å (4 O), In at 2.16 Å (5 O), In at 2.26 Å (6 O)", "Bader_charge_e": 0.59}], "moving_O's_metals": "Ga at 1.77 Å (4 O), Zn at 1.89 Å (4 O)", "atoms_within_3.5_Å_of_the_moving_O_xyz": "O 0.00 0.00 0.00; Ga 1.19 0.65 1.14; Zn -1.50 -0.03 -1.15; Ga 1.76 -1.65 -0.95; O -1.33 1.92 -1.66; O 1.75 -2.15 0.86; O 2.52 -0.11 -1.61; O 0.33 2.40 1.77; O 0.43 -2.23 -2.04; In -0.86 2.95 0.05; O -3.08 -0.17 0.40; Ga -2.42 -1.67 1.18; O 2.69 1.58 0.59; O 1.41 0.11 2.85; O -1.17 -1.62 2.50; H -0.34 2.21 2.45; O -2.05 -2.78 -0.25", "imaginary_wavenumber_cm⁻¹": 113}, "end": {"hydrogen_is": "a hydroxyl", "hydrogen": [{"nearest_O_Å": 0.965, "next_O_Å": 2.4, "between_those_O_Å": 2.81, "nearest_O's_metals": "In at 2.08 Å (6 O), In at 2.12 Å (6 O)", "Bader_charge_e": 0.57}]}, "end_over_the_start_eV": {"r²SCAN": -0.38, "HSE06": -0.25, "DD-PBE0": -0.24, "HISS": -0.17, "HSE06, relaxed": -0.24}, "barrier_eV": {"r²SCAN": 0.47, "HSE06": 0.59, "DD-PBE0": 0.61, "HISS": 0.71, "HSE06, relaxed": 0.6}, "barrier's_range_across_methods": {"eV": 0.24, "percent_of_their_mean": 40}, "zero-point_change_eV": -0.05, "rates": {"100 °C": {"prefactor_THz": 24.0, "log10_of_the_rate_per_second": {"r²SCAN": 7.0, "HSE06": 5.4, "DD-PBE0": 5.2, "HISS": 3.8, "HSE06, relaxed": 5.3}, "range_in_decades": 3.2, "H's_rate_over_D's": 0.9}, "250 °C": {"prefactor_THz": 21.0, "log10_of_the_rate_per_second": {"r²SCAN": 8.8, "HSE06": 7.6, "DD-PBE0": 7.5, "HISS": 6.5, "HSE06, relaxed": 7.6}, "range_in_decades": 2.3, "H's_rate_over_D's": 0.9}, "400 °C": {"prefactor_THz": 21.0, "log10_of_the_rate_per_second": {"r²SCAN": 9.8, "HSE06": 8.9, "DD-PBE0": 8.8, "HISS": 8.0, "HSE06, relaxed": 8.8}, "range_in_decades": 1.8, "H's_rate_over_D's": 0.9}}}, {"hop": "the proton moves to another O", "saddles_on_the_way": 2, "at_the_highest": "H turns on its O", "H_moves_Å": [2.93], "film's_change": {"furthest_move": "O by 0.37 Å", "bonds_made": "1 In–O"}, "saddle": {"its_unstable_mode_moves_most": "H", "hydrogen": [{"nearest_O_Å": 0.964, "next_O_Å": 2.29, "between_those_O_Å": 3.08, "nearest_O's_metals": "Ga at 1.88 Å (4 O), In at 2.19 Å (6 O)", "Bader_charge_e": 0.53}], "atoms_within_3.5_Å_of_the_moving_H_xyz": "H 0.00 0.00 0.00; O -0.56 -0.09 -0.78; Zn 1.84 -0.02 0.86; Ga -2.01 -1.03 -0.05; O 0.61 -1.28 1.80; O 0.70 1.46 1.78; In -0.99 1.87 -1.66; O 2.45 -0.70 -0.88; O -2.39 -0.02 1.49; In -0.68 0.11 2.75; O -1.94 2.43 0.16; O -1.58 -2.74 0.26; Zn 2.19 0.55 -2.32; O 0.75 1.70 -2.91", "imaginary_wavenumber_cm⁻¹": 303}, "end": {"hydrogen_is": "a hydroxyl", "hydrogen": [{"nearest_O_Å": 0.982, "next_O_Å": 1.84, "between_those_O_Å": 2.7, "nearest_O's_metals": "Ga at 1.92 Å (4 O), In at 2.21 Å (6 O), Zn at 2.29 Å (5 O)", "Bader_charge_e": 0.6}]}, "end_over_the_start_eV": {"r²SCAN": 0.42, "HSE06": 0.46, "DD-PBE0": 0.46, "HISS": 0.49, "HSE06, relaxed": 0.46}, "barrier_eV": {"r²SCAN": 0.71, "HSE06": 0.8, "DD-PBE0": 0.8, "HISS": 0.83, "HSE06, relaxed": 0.79}, "barrier's_range_across_methods": {"eV": 0.12, "percent_of_their_mean": 16}, "zero-point_change_eV": -0.02, "rates": {"100 °C": {"prefactor_THz": 8.9, "log10_of_the_rate_per_second": {"r²SCAN": 3.4, "HSE06": 2.2, "DD-PBE0": 2.1, "HISS": 1.7, "HSE06, relaxed": 2.2}, "range_in_decades": 1.7, "H's_rate_over_D's": 1.3}, "250 °C": {"prefactor_THz": 8.9, "log10_of_the_rate_per_second": {"r²SCAN": 6.1, "HSE06": 5.3, "DD-PBE0": 5.2, "HISS": 4.9, "HSE06, relaxed": 5.3}, "range_in_decades": 1.2, "H's_rate_over_D's": 1.2}, "400 °C": {"prefactor_THz": 9.2, "log10_of_the_rate_per_second": {"r²SCAN": 7.7, "HSE06": 7.0, "DD-PBE0": 7.0, "HISS": 6.7, "HSE06, relaxed": 7.0}, "range_in_decades": 0.9, "H's_rate_over_D's": 1.2}}}, {"hop": "the proton moves to another O", "saddles_on_the_way": 2, "H_moves_Å": [3.16], "film's_change": {"furthest_move": "O by 0.71 Å", "move_over_0.5_Å": "1 O", "bonds_made": "2 In–O"}, "saddle": {"its_unstable_mode_moves_most": "H", "hydrogen": [{"nearest_O_Å": 1.213, "next_O_Å": 1.27, "between_those_O_Å": 2.49, "nearest_O's_metals": "Ga at 1.88 Å (4 O), Ga at 2.00 Å (5 O), In at 2.22 Å (6 O)", "Bader_charge_e": 0.61}], "atoms_within_3.5_Å_of_the_moving_H_xyz": "H 0.00 0.00 0.00; O 0.72 0.93 0.28; O -0.78 -0.94 -0.36; Ga 1.08 1.50 -1.48; Ga 0.34 -2.40 0.17; O 1.95 -1.59 0.05; O -0.70 1.35 -2.04; In -2.51 -0.22 0.82; O -1.29 0.77 2.21; Ga -0.16 2.22 1.53; In 2.47 0.15 1.41; In -1.21 -0.56 -2.56; O -0.07 -2.26 2.01; O -1.64 2.85 0.33; O -3.09 0.47 -1.09; O 2.51 0.60 -2.20; O 1.23 0.95 3.05", "imaginary_wavenumber_cm⁻¹": 920}, "end": {"hydrogen_is": "a hydroxyl", "hydrogen": [{"nearest_O_Å": 0.998, "next_O_Å": 1.82, "between_those_O_Å": 2.82, "nearest_O's_metals": "Ga at 1.96 Å (4 O), In at 2.30 Å (5 O), In at 2.37 Å (5 O)", "Bader_charge_e": 0.61}]}, "end_over_the_start_eV": {"r²SCAN": 0.63, "HSE06": 0.67, "DD-PBE0": 0.68, "HISS": 0.72, "HSE06, relaxed": 0.67}, "barrier_eV": {"r²SCAN": 0.86, "HSE06": 0.94, "DD-PBE0": 0.97, "HISS": 1.08, "HSE06, relaxed": 0.95}, "barrier's_range_across_methods": {"eV": 0.22, "percent_of_their_mean": 22}, "zero-point_change_eV": -0.14, "rates": {"100 °C": {"prefactor_THz": 510.0, "log10_of_the_rate_per_second": {"r²SCAN": 3.1, "HSE06": 2.0, "DD-PBE0": 1.6, "HISS": 0.1, "HSE06, relaxed": 1.9}, "range_in_decades": 2.9, "H's_rate_over_D's": 3.4}, "250 °C": {"prefactor_THz": 170.0, "log10_of_the_rate_per_second": {"r²SCAN": 5.9, "HSE06": 5.1, "DD-PBE0": 4.9, "HISS": 3.8, "HSE06, relaxed": 5.1}, "range_in_decades": 2.1, "H's_rate_over_D's": 2.5}, "400 °C": {"prefactor_THz": 94.0, "log10_of_the_rate_per_second": {"r²SCAN": 7.5, "HSE06": 6.9, "DD-PBE0": 6.7, "HISS": 5.9, "HSE06, relaxed": 6.9}, "range_in_decades": 1.6, "H's_rate_over_D's": 2.1}}}, {"hop": "the proton moves to another O", "saddles_on_the_way": 2, "H_moves_Å": [3.98], "film's_change": {"furthest_move": "O by 0.43 Å", "bonds_made": "1 In–O"}, "saddle": {"its_unstable_mode_moves_most": "H", "hydrogen": [{"nearest_O_Å": 1.23, "next_O_Å": 1.24, "between_those_O_Å": 2.44, "nearest_O's_metals": "Ga at 1.88 Å (4 O), In at 2.16 Å (5 O), Zn at 2.35 Å (5 O)", "Bader_charge_e": 0.6}], "atoms_within_3.5_Å_of_the_moving_H_xyz": "H 0.00 0.00 0.00; O 0.41 -0.37 1.10; O -0.49 0.68 -0.91; Zn 1.61 1.32 -0.02; Ga -2.12 -0.13 -0.57; In -0.81 1.08 2.14; O -1.79 -1.88 -0.27; O 2.33 0.21 -1.49; O 0.55 2.46 1.25; Ga 1.14 -2.00 1.67; O -2.60 0.84 1.01; O 0.79 -3.33 0.47; In -1.09 2.57 -2.09", "imaginary_wavenumber_cm⁻¹": 1075}, "end": {"hydrogen_is": "a hydroxyl", "hydrogen": [{"nearest_O_Å": 1.009, "next_O_Å": 1.6, "between_those_O_Å": 2.61, "nearest_O's_metals": "Ga at 1.91 Å (4 O), In at 2.23 Å (5 O), Zn at 2.49 Å (5 O)", "Bader_charge_e": 0.62}]}, "end_over_the_start_eV": {"r²SCAN": 0.06, "HSE06": 0.13, "DD-PBE0": 0.13, "HISS": 0.18, "HSE06, relaxed": 0.12}, "barrier_eV": {"r²SCAN": 0.99, "HSE06": 1.11, "DD-PBE0": 1.14, "HISS": 1.25, "HSE06, relaxed": 1.1}, "barrier's_range_across_methods": {"eV": 0.26, "percent_of_their_mean": 23}, "zero-point_change_eV": -0.15, "rates": {"100 °C": {"prefactor_THz": 4700.0, "log10_of_the_rate_per_second": {"r²SCAN": 2.2, "HSE06": 0.6, "DD-PBE0": 0.3, "HISS": -1.2, "HSE06, relaxed": 0.8}, "range_in_decades": 3.5, "H's_rate_over_D's": 5.6}, "250 °C": {"prefactor_THz": 1000.0, "log10_of_the_rate_per_second": {"r²SCAN": 5.4, "HSE06": 4.3, "DD-PBE0": 4.0, "HISS": 3.0, "HSE06, relaxed": 4.4}, "range_in_decades": 2.5, "H's_rate_over_D's": 3.1}, "400 °C": {"prefactor_THz": 510.0, "log10_of_the_rate_per_second": {"r²SCAN": 7.3, "HSE06": 6.4, "DD-PBE0": 6.2, "HISS": 5.3, "HSE06, relaxed": 6.5}, "range_in_decades": 1.9, "H's_rate_over_D's": 2.4}}}], "notes": ["The search ended while the defect was still finding lower forms, so few of this one's hops were tried."]}, {"charge": "−1", "start": {"hydrogen_is": "H on metal", "hydrogen": [{"nearest_O_Å": 2.431, "its_metals": "Zn at 1.71 Å (4 O), In at 1.86 Å (5 O)", "Bader_charge_e": -0.44}]}, "search": "81 relaxations at neighbouring places, 20 NEBs and 24 saddles", "ionising": "It can give electrons to the conduction band, as it becomes a hydroxyl. In r²SCAN the lowest such way found has its top 1.19 eV over the start. That is only an upper bound, and has no rate, since the band lies well over its true edge at this k-point.", "hops": "None with a converged saddle and its electrons trapped all the way was found within about 2.5 eV, which doesn't show that there is none."}], "note_on_the_runs": "A run of rough relaxations has up to four, with the time of all and the steps of the longest.", "run_times": ["rough r²SCAN relaxations of a search, in our DFT code, 31 runs (169 atoms): 65 to 621 s each on 8 vCPUs (AMD EPYC).", "rough r²SCAN bands, with their saddles and descents, in our DFT code, 114 runs (169 atoms): 130 to 2,697 s each on 8 vCPUs (AMD EPYC, Intel Xeon).", "rough r²SCAN relaxations of a search, in our DFT code (169 atoms): 160 s on 4 vCPUs (AMD EPYC).", "r²SCAN saddle search and single point, in our DFT code, 7 runs (169 atoms): 195 to 414 s each on 8 vCPUs (AMD EPYC).", "single points in HSE06, DD-PBE0, HISS, with the search for lower states, in our DFT code, 8 runs (169 atoms): 37 to 50 s each on one H200.", "HSE06 saddle search and single point, in our DFT code, 4 runs (169 atoms): 28 to 34 s each on one H200.", "r²SCAN relaxation and single point, in our DFT code, 5 runs (169 atoms): 197 to 277 s each on 8 vCPUs (AMD EPYC, Intel Xeon).", "HSE06 relaxation and single point, in our DFT code, 3 runs (169 atoms): 21 to 26 s each on one H100.", "the whole cell's rough r²SCAN force constants, by finite differences, in our DFT code, 4 runs (169 atoms): 193 to 232 s each on one H100.", "the whole cell's rough r²SCAN force constants, by finite differences, in our DFT code, 4 runs (169 atoms): 174 to 215 s each on one H200.", "single points in HSE06, DD-PBE0, HISS, with the search for lower states, in our DFT code, 3 runs (169 atoms): 42 to 53 s each on one H100.", "HSE06 saddle search and single point, in our DFT code, 2 runs (169 atoms): 36 to 39 s each on one H100.", "HSE06 relaxation and single point, in our DFT code, 2 runs (169 atoms): 27 to 42 s each on one H200."]}